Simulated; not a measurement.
{"property": "core-level binding energies and their shifts (XPS)", "surface": "bare Pd(111)", "species": "RuO4 (ruthenium tetroxide), adsorbed whole. 3 of its O are each bonded to 1 Pd of the surface.", "structure_from": "r²SCAN+rVV10 in our DFT code relaxed it, after a search with a learned potential. It's the lowest structure found in which the adsorbate stays whole, and its reactions, which may lead lower, weren't searched for. In that functional it lies at -2.55 eV from the clean slab and the free adsorbate.", "series": ["Core levels after adsorption of compounds of Ru on bare Pd(111), changing the ligands", "Core levels after adsorption of RuO4 on the close-packed faces of bare metals, changing the metal"], "slab": "The slab was cut from the bulk crystal, with 4 atomic layers. The lowest 2 are held at the bulk's places. Here its cell has 64 Pd, Ru and 4 O in all, on 1.05 nm², which makes 0.95 of the added species per nm².", "definition": "A binding energy is the energy that takes one electron out of that atom's core shell, with the other electrons relaxed and the nuclei held, as in the main line of an X-ray photoelectron spectrum (XPS). It counts from the Fermi level. For a shift from a gas, the clean face's work function is added. A shift is this line less the other, so that a positive one is a higher binding energy. Its initial-state part is the change in the depth of the shell's Kohn–Sham level without a hole, and its final-state part is the rest, which is negative where the hole is better screened. Satellites, multiplets and vibrations are left out.", "method": "Plane-wave PAW DFT in VASP 6.6.1, in r²SCAN, RPBE and PBEsol, all on that one structure, with a cutoff of 450 eV, real-space projectors, Gaussian smearing of 0.15 eV, a shifted 3×3 mesh, and the Coulomb kernel cut off across the vacuum. The PAW files are Pd, Ru and O. Each energy is the difference of two self-consistent total energies, with and without the hole (ΔSCF). The hole is spherical and has no spin, and the rest of the core is frozen. The runs have no spin. The electron goes to the Fermi level. Our own classical correction, for a charge and its mirror image with the calculated dipole, takes out the repulsion of the hole's periodic images. Charges are Bader's, from critic2, and count the hole's own. They're only a rough guide to a shift, since a hole makes its atom's basin swell, and the border between two atoms of one element moves easily. So a species' gain of Bader electrons overstates what the hole draws from the slab, most of all where its atom is bonded to the surface. A bond here is a distance within about 0.4 Å of the sum of two covalent radii.", "scale": "The calculation gives only differences, so each functional is made to match one measured line of each element, which no shift depends on: Ru 3d5/2 at 280 eV from the Fermi level in ruthenium (as given by the X-Ray Data Booklet); O 1s at 539.9 eV in H2O gas (as given by Ozaki et al., 2016); Pd 3d5/2 at 335.08 eV from the Fermi level in palladium (as given by NIST Technical Note 1289).", "known_errors": "Our lab check was on faces of metals, clean and with atoms or small molecules. r²SCAN missed 19 measured shifts of the substrate's own top atoms by 0.07 eV on average, or 20% of their mean size (RPBE by 0.06 eV and PBEsol by 0.06 eV), and by 0.1 at most, and had the right sign in 15 of the 15 of 0.2 eV or more. It missed 34 binding energies by 0.20 eV on average, or 0.05% (RPBE by 0.26 eV and PBEsol by 0.27 eV), and by 0.7 at most. In a change of those from one species or surface to another it missed by 0.29 eV, or 23% of the changes' mean size. That met our own marks. It had no case like this one, with such a species on this sort of substrate, so these values' errors may be larger. A transition metal's own line in a compound is less sure: r²SCAN missed 6 measured shifts of Ti, Cr, Fe and Co between gases by 0.45 eV on average, or 18% (HSE06 by 0.30 eV). The scale of Ru is set in a metallic crystal, and carries over to other materials less well. On such scales r²SCAN's binding energies of gases were off from measurements by -0.1 to +0.1 eV for Sn, -1.2 to -0.3 eV for Ti, -1.1 to -0.3 eV for Cr, +0.3 to +0.4 eV for Fe and +0.2 to +0.9 eV for Co (at most 0.3%), and no other element was tested. A distance between such a line and another element's has that error too, and shifts between like compounds should be surer. On the molecules by which we chose the PAW files, r²SCAN's shifts differed on average from those of all-electron PySCF, whose whole core relaxes, by 0.34 eV for Ru (5%; 3 molecules; 0.07 eV in the final-state part alone), 0.03 eV for O (2%; 8 molecules; 0.05 eV in the final-state part alone) and 0.12 eV for Pd (in a shift of only 0.0; 2 molecules; 0.01 eV in the final-state part alone). In tests on Al, Cu or Ru, a line moved by 0.02 eV on average and 0.07 at most with the holes twice as far apart, at the same coverage (6 holes, in PBEsol); by 0.01 eV on average and 0.02 at most with a finer k-mesh (6 holes, in PBEsol); by 0.04 eV on average and 0.14 at most with a cutoff of 600 eV and exact projectors (6 holes, in r²SCAN). At the top of a tall species the holes' distance moved one by 0.11 eV. No thicker slab of a metal was tested. No shift of a surface species from a free molecule was checked against measurements, and such a one also has the error of the face's vacuum level. The lines are for this coverage, and include the field of the species in the other cells. In three PBEsol tests outside metals, a quarter of the coverage moved a line by 0.14 to 0.37 eV, or 14 to 27% of the species' change to the vacuum level. A line also depends on its structure: bonds 0.02 Å shorter moved one molecule's Hf 4f by 0.22 eV.", "substrate": {"about": "Its own lines are of a hole in a supercell of 64 atoms of the bulk crystal, at the slab's calculated lattice. The scales' crystals have lattices of their own, so even a pure metal's line can differ a little from the one that sets its scale.", "binding_energy_eV": {"Pd 3d5/2": {"r²SCAN": 335.09, "RPBE": 335.09, "PBEsol": 335.09}}, "clean_face's_work_function_eV": {"r²SCAN": 5.28, "RPBE": 5.08, "PBEsol": 5.4}, "work_function_with_the_species_in_r²SCAN_eV": 5.94}, "lines": [{"line": "Ru 3d5/2", "atom": "Ru1", "which_is": "Ru in RuO4, bonded to 4 O", "atoms_like_it_with_itself": 1, "bond_lengths_ang": {"O": [1.69, 1.77, 1.77, 1.77]}, "height_over_the_clean_face's_outermost_heavy_atom_ang": 2.7, "binding_energy_eV": {"r²SCAN": 283.0, "RPBE": 282.8, "PBEsol": 282.76}, "shifts": [{"from": "free RuO4's Ru bonded to 4 O", "eV": {"r²SCAN": -7.37, "RPBE": -7.0, "PBEsol": -6.68}, "initial-state_part_in_r²SCAN_eV": -2.88, "final-state_part_in_r²SCAN_eV": -4.49}], "in_r²SCAN": {"bader_charge_without_and_with_the_hole_e": [1.95, 1.45], "species'_gain_of_bader_electrons_with_the_hole": 1.14, "correction_for_the_hole's_images_already_included_eV": 0.0}}, {"line": "O 1s", "atom": "O2", "which_is": "O in RuO4, bonded to Ru, and to Pd of the surface", "atoms_like_it_with_itself": 3, "bond_lengths_ang": {"Ru": [1.77], "surface Pd": [2.03]}, "height_over_the_clean_face's_outermost_heavy_atom_ang": 2.1, "binding_energy_eV": {"r²SCAN": 529.55, "RPBE": 529.66, "PBEsol": 529.87}, "shifts": [{"from": "free RuO4's O bonded to Ru", "eV": {"r²SCAN": -4.49, "RPBE": -4.42, "PBEsol": -4.14}, "initial-state_part_in_r²SCAN_eV": -1.01, "final-state_part_in_r²SCAN_eV": -3.48}], "in_r²SCAN": {"bader_charge_without_and_with_the_hole_e": [-0.72, -0.56], "species'_gain_of_bader_electrons_with_the_hole": 0.87, "correction_for_the_hole's_images_already_included_eV": 0.0}}, {"line": "O 1s", "atom": "O3", "which_is": "O in RuO4, bonded to Ru", "atoms_like_it_with_itself": 1, "bond_lengths_ang": {"Ru": [1.69]}, "height_over_the_clean_face's_outermost_heavy_atom_ang": 4.4, "doubt": "The hole draws much of an electron from the slab, although it lies over 4 Å above the surface. That state may be weak in a spectrum, whose main line would then lie higher.", "binding_energy_eV": {"r²SCAN": 528.92, "RPBE": 529.09, "PBEsol": 529.26}, "shifts": [{"from": "free RuO4's O bonded to Ru", "eV": {"r²SCAN": -5.13, "RPBE": -5.0, "PBEsol": -4.76}, "initial-state_part_in_r²SCAN_eV": -1.46, "final-state_part_in_r²SCAN_eV": -3.67}], "in_r²SCAN": {"bader_charge_without_and_with_the_hole_e": [-0.6, -0.5], "species'_gain_of_bader_electrons_with_the_hole": 0.95, "correction_for_the_hole's_images_already_included_eV": -0.01}}, {"line": "Pd 3d5/2", "atom": "Pd4", "which_is": "surface Pd bonded to 9 Pd, and to O of the species", "atoms_like_it_with_itself": 3, "bond_lengths_ang": {"Pd": "2.74 to 2.82", "species O": [2.04]}, "height_over_the_clean_face's_outermost_heavy_atom_ang": 0.1, "binding_energy_eV": {"r²SCAN": 335.39, "RPBE": 335.35, "PBEsol": 335.34}, "shifts": [{"from": "the substrate's own line", "eV": {"r²SCAN": 0.31, "RPBE": 0.26, "PBEsol": 0.25}, "initial-state_part_in_r²SCAN_eV": 0.21, "final-state_part_in_r²SCAN_eV": 0.1}], "in_r²SCAN": {"bader_charge_without_and_with_the_hole_e": [0.17, 0.3], "correction_for_the_hole's_images_already_included_eV": 0.0}}], "agreement_of_the_functionals": {"shifts_whose_sign_they_agree_on": 4, "shifts_whose_sign_they_disagree_on": 0, "their_mean_span": "0.36 eV, or 8% of the shifts' mean size"}, "clean_face's_top_atoms'_binding_energies_in_r²SCAN_eV": ["Pd bonded to 9 Pd, 0.0 Å deep: 334.83", "Pd bonded to 12 Pd, 2.2 Å deep: 335.02"], "structure": {"about": "In Å, with z along the outward normal. The atoms with lines are numbered, and the rest of the species and the slab's nearest atoms follow.", "cell_ang": [[11.004, 0.0, 0.0], [-5.502, 9.529, 0.0], [0.0, 0.0, 22.0]], "atoms": ["Ru1 0.00 0.00 0.00", "O2 0.00 -1.66 -0.63", "O3 0.00 0.00 1.69", "Pd4 -1.40 0.81 -2.67", "O 1.43 0.83 -0.63", "O -1.43 0.83 -0.63", "Pd 0.01 -1.63 -2.67", "Pd 1.42 0.81 -2.66", "Pd -2.75 3.19 -2.72", "Pd -4.14 0.79 -2.72", "Pd -2.74 1.58 -4.97", "Pd -1.37 -0.79 -4.94", "Pd 0.00 1.58 -4.94", "Pd 0.01 3.21 -2.73", "Pd -2.78 -1.61 -2.73", "Pd -4.11 5.54 -2.73", "Pd -6.85 0.79 -2.72", "Pd 2.77 3.19 -2.73", "Pd 4.13 5.54 -2.73", "Pd -8.21 -1.61 -2.73"]}, "run_times": ["the ground state of a slab in VASP, in PBEsol and then RPBE and then r²SCAN (69 atoms): 1,865 s on 16 vCPUs (Intel Xeon).", "a core hole of a slab in VASP, in PBEsol and then RPBE and then r²SCAN, 4 runs (69 atoms): 1,629 to 2,670 s each on 16 vCPUs (AMD EPYC, Intel Xeon)."]}